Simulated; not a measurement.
{"formula": "ZnFeVO4", "space_group": "C2/m", "property": "infrared spectrum", "method": {"name": "r²SCAN+U (U = 2.5 eV on Fe and 1 eV on V), from the harmonic vibrations at Γ and the Born charges, with those charges from Berry phases, and with the electronic permittivity in HSE06", "program": "dft", "known_error": "In our tests of r²SCAN on 200 measured infrared and Raman lines of 41 crystals, half of the frequencies were within 1.6% and nine in ten within 7%, soft ones worst, but no intensity was compared with a measurement; none of those tests was on a magnet."}, "notes": ["In our tests HSE06's electronic permittivity was 5% below the measured one in MnO, and 7 to 25% below PBEsol+U's in four oxides.", "By symmetry, the optical modes are 9Ag + 6Bg, seen in Raman spectra alone; and 10Au + 14Bu, seen in infrared spectra alone.", "Only a few kinds of bond are examined in naming a mode's motion, so it may also stretch others.", "The lines are at their harmonic, transverse frequencies. Stability away from Γ wasn't calculated. Intensities are areas, averaged over directions and for a mole of the formula as it's written. A relative one has the largest as 100, and is null where symmetry forbids the line. Brackets give the direction of the field that is absorbed. Only the main shares of the kinetic energy are given.", "The remaining notes are on the crystal's structure and ground state.", "In our tests on oxides, the gap in r²SCAN with a U missed measured ones by 0.5 eV on average, and was about as often too wide as too narrow.", "r²SCAN+U can choose the wrong magnetic order, or give one to a crystal that really has none.", "With a U, an order of the d orbitals can distort a crystal far more than it really does."], "caution": "Some of these results are doubtful; see the notes after them.", "structure": {"cell": {"a": 10.316, "b": 5.957, "c": 5.931, "beta": 124.89}, "sites": [["Zn", "4i", 0.3743, 0, 0.6227], ["Fe", "4e", 0.25, 0.25, 0], ["V", "2a", 0, 0, 0], ["V", "2c", 0, 0, 0.5], ["O", "4i", 0.2354, 0, 0.7512], ["O", "4i", 0.2422, 0, 0.2208], ["O", "8j", 0.0087, 0.2289, 0.7627]], "relaxed_in": "r²SCAN+U (U = 2.5 eV on Fe and 1 eV on V)", "starting_structure": "a calculated one from the Alexandria database"}, "values": {"infrared_active_lines": 24, "strongest_line_cm-1": 412, "its_intensity_km_per_mol": 1016, "total_intensity_km_per_mol": 5401, "highest_polar_longitudinal_frequency_cm-1": 677, "lines": [{"frequency_cm-1": 135, "symmetry": "Au (∥ b)", "relative_intensity": 0, "raman_active": false, "kinetic_energy": "Fe 75%, V 16%"}, {"frequency_cm-1": 141, "symmetry": "Au (∥ b)", "relative_intensity": 0, "raman_active": false, "kinetic_energy": "Fe 63%, Zn 17%"}, {"frequency_cm-1": 150, "symmetry": "Au (∥ b)", "relative_intensity": 0, "raman_active": false, "kinetic_energy": "Fe 52%, Zn 26%"}, {"frequency_cm-1": 162, "symmetry": "Bu (⊥ b)", "relative_intensity": 4, "raman_active": false, "kinetic_energy": "Zn 49%, V 31%, O 16%"}, {"frequency_cm-1": 166, "symmetry": "Bu (⊥ b)", "relative_intensity": 5, "raman_active": false, "kinetic_energy": "Zn 46%, V 22%, Fe 19%"}, {"frequency_cm-1": 169, "symmetry": "Bg", "relative_intensity": null, "raman_active": true, "kinetic_energy": "Zn 83%, O 17%"}, {"frequency_cm-1": 171, "symmetry": "Bu (⊥ b)", "relative_intensity": 3, "raman_active": false, "kinetic_energy": "V 55%, Fe 28%, O 16%"}, {"frequency_cm-1": 177, "symmetry": "Ag", "relative_intensity": null, "raman_active": true, "kinetic_energy": "Zn 94%"}, {"frequency_cm-1": 180, "symmetry": "Ag", "relative_intensity": null, "raman_active": true, "kinetic_energy": "Zn 94%"}, {"frequency_cm-1": 214, "symmetry": "Bg", "relative_intensity": null, "raman_active": true, "kinetic_energy": "O 87%", "motion": "stretches V–O"}, {"frequency_cm-1": 227, "symmetry": "Bu (⊥ b)", "relative_intensity": 13, "raman_active": false, "kinetic_energy": "Fe 49%, V 41%"}, {"frequency_cm-1": 237, "symmetry": "Au (∥ b)", "relative_intensity": 0, "raman_active": false, "kinetic_energy": "V 70%, Fe 24%"}, {"frequency_cm-1": 300, "symmetry": "Au (∥ b)", "relative_intensity": 63, "raman_active": false, "kinetic_energy": "Fe 37%, Zn 25%, O 22%"}, {"frequency_cm-1": 324, "symmetry": "Bu (⊥ b)", "relative_intensity": 7, "raman_active": false, "kinetic_energy": "V 36%, Fe 27%, Zn 21%"}, {"frequency_cm-1": 333, "symmetry": "Bg", "relative_intensity": null, "raman_active": true, "kinetic_energy": "O 100%"}, {"frequency_cm-1": 337, "symmetry": "Bu (⊥ b)", "relative_intensity": 14, "raman_active": false, "kinetic_energy": "Fe 45%, V 23%, Zn 20%"}, {"frequency_cm-1": 355, "symmetry": "Au (∥ b)", "relative_intensity": 39, "raman_active": false, "kinetic_energy": "O 77%"}, {"frequency_cm-1": 365, "symmetry": "Bu (⊥ b)", "relative_intensity": 80, "raman_active": false, "kinetic_energy": "Fe 49%, O 38%"}, {"frequency_cm-1": 365, "symmetry": "Ag", "relative_intensity": null, "raman_active": true, "kinetic_energy": "O 100%", "motion": "stretches V–O"}, {"frequency_cm-1": 368, "symmetry": "Bg", "relative_intensity": null, "raman_active": true, "kinetic_energy": "O 100%"}, {"frequency_cm-1": 376, "symmetry": "Ag", "relative_intensity": null, "raman_active": true, "kinetic_energy": "O 99%"}, {"frequency_cm-1": 393, "symmetry": "Au (∥ b)", "relative_intensity": 6, "raman_active": false, "kinetic_energy": "O 87%"}, {"frequency_cm-1": 395, "symmetry": "Bu (⊥ b)", "relative_intensity": 7, "raman_active": false, "kinetic_energy": "O 77%, V 16%", "motion": "stretches V–O"}, {"frequency_cm-1": 412, "symmetry": "Bu (⊥ b)", "relative_intensity": 100, "raman_active": false, "kinetic_energy": "O 51%, V 44%", "motion": "stretches V–O"}, {"frequency_cm-1": 423, "symmetry": "Au (∥ b)", "relative_intensity": 40, "raman_active": false, "kinetic_energy": "O 77%, V 19%"}, {"frequency_cm-1": 434, "symmetry": "Bu (⊥ b)", "relative_intensity": 74, "raman_active": false, "kinetic_energy": "O 49%, V 46%", "motion": "stretches V–O"}, {"frequency_cm-1": 459, "symmetry": "Ag", "relative_intensity": null, "raman_active": true, "kinetic_energy": "O 95%", "motion": "stretches Zn–O and V–O"}, {"frequency_cm-1": 460, "symmetry": "Ag", "relative_intensity": null, "raman_active": true, "kinetic_energy": "O 97%", "motion": "stretches V–O and Zn–O"}, {"frequency_cm-1": 463, "symmetry": "Bg", "relative_intensity": null, "raman_active": true, "kinetic_energy": "O 97%"}, {"frequency_cm-1": 476, "symmetry": "Bu (⊥ b)", "relative_intensity": 3, "raman_active": false, "kinetic_energy": "O 97%", "motion": "stretches V–O"}, {"frequency_cm-1": 476, "symmetry": "Au (∥ b)", "relative_intensity": 0, "raman_active": false, "kinetic_energy": "O 98%"}, {"frequency_cm-1": 551, "symmetry": "Bu (⊥ b)", "relative_intensity": 16, "raman_active": false, "kinetic_energy": "O 80%", "motion": "stretches Zn–O and V–O"}, {"frequency_cm-1": 559, "symmetry": "Bg", "relative_intensity": null, "raman_active": true, "kinetic_energy": "O 99%"}, {"frequency_cm-1": 565, "symmetry": "Au (∥ b)", "relative_intensity": 34, "raman_active": false, "kinetic_energy": "O 78%, V 17%", "motion": "stretches V–O and Zn–O"}, {"frequency_cm-1": 566, "symmetry": "Ag", "relative_intensity": null, "raman_active": true, "kinetic_energy": "O 99%", "motion": "stretches V–O and Zn–O"}, {"frequency_cm-1": 567, "symmetry": "Bu (⊥ b)", "relative_intensity": 21, "raman_active": false, "kinetic_energy": "O 82%", "motion": "stretches Zn–O and V–O"}, {"frequency_cm-1": 581, "symmetry": "Ag", "relative_intensity": null, "raman_active": true, "kinetic_energy": "O 99%"}, {"frequency_cm-1": 639, "symmetry": "Bu (⊥ b)", "relative_intensity": 0, "raman_active": false, "kinetic_energy": "O 93%", "motion": "stretches Zn–O"}, {"frequency_cm-1": 672, "symmetry": "Ag", "relative_intensity": null, "raman_active": true, "kinetic_energy": "O 100%", "motion": "stretches Zn–O"}]}, "ground_state": {"method": "r²SCAN+U", "program": "dft", "energy_above_hull_meV_per_atom": 0, "magnetic_order": "ferrimagnetic"}, "notes_on_the_results": {"notes": ["The second strongest line, at 365 cm⁻¹, is 80% as strong as the strongest, so a small error could make them change places.", "The Born charges, as means over directions and each element's atoms, are 2.35 for Zn, 3.80 for Fe, 2.88 for V and −2.26 for O. A line's dipole needn't follow from the mean Born charges, since their principal values run from 2.89 to 5.47 for Fe and from 1.69 to 4.70 for V.", "The remaining notes are on the crystal's structure and ground state.", "The crystal's structure is within 0.1 Å of space group Imma.", "The crystal's relaxation began in space group Imma with 14 atoms in the primitive cell, and didn't keep that symmetry."]}, "run_times": {"this_property": ["r²SCAN+U finite-difference Γ-point phonons with their ground state (14 atoms, 294 k-points, spin-polarised): 34 min on 16 vCPUs (Intel Xeon).", "r²SCAN+U single point with Berry-phase polarisation, 26 runs (14 atoms, 7×7×7 k-mesh, spin-polarised): 13 s to 2.5 min each on 16 vCPUs, summing to 34 min.", "HSE06 single point (14 atoms, 60 k-points, spin-polarised): 3.1 min on 16 vCPUs (Intel Xeon).", "HSE06 DFPT permittivity and Born charges with their ground state (14 atoms, 60 k-points, further k-points of its own for the field's response, spin-polarised): 5.2 min on 32 vCPUs (Intel Xeon).", "Together these used 22 vCPU-hours."]}}